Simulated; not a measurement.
{"formula": "GaGeAsSe", "space_group": "P3m1", "property": "band gap", "method": {"name": "HSE06, without phonons or spin–orbit coupling, but for the values that name the coupling", "program": "dft", "known_error": "In our tests on 150 semiconductors to which it gave 1 to 4 eV, HSE06 missed the measured gap by 0.3 eV on average, and was up to about 1 eV too narrow in ionic ones."}, "structure": {"cell": {"a": 3.777, "c": 7.911}, "sites": [["Ga", "1a", 0, 0, 0], ["Ge", "1a", 0, 0, 0.3064], ["As", "1b", "1/3", "2/3", 0.4479], ["Se", "1c", "2/3", "1/3", 0.857]], "relaxed_in": "r²SCAN+rVV10", "starting_structure": "a calculated one from the Alexandria database"}, "values": {"band_gap_eV": 1.15, "gap_type": "direct", "valence_top_at": "A", "conduction_bottom_at": "A", "least_direct_gap_eV": 1.15, "band_gap_with_spin_orbit_eV": 1.12}, "ground_state": {"method": "r²SCAN+rVV10", "program": "dft", "energy_above_hull_meV_per_atom": 29, "band_gap_eV": 0.77, "magnetic_order": "none"}, "notes_on_the_results": {"notes": ["The conduction bands are as low at M, to within 0.01 eV.", "The gap with spin–orbit coupling is HSE06's, less the 0.03 eV that the coupling takes from the gap in r²SCAN on this structure."]}, "run_times": {"this_property": ["HSE06 single point with band energies (4 atoms, 196 k-points, bands at 2 k-points): 24 s on 16 vCPUs (AMD EPYC).", "r²SCAN single point, 2 runs (4 atoms): 6 s (108 k-points) and 10 s (450 k-points) on 4 vCPUs (AMD EPYC).", "r²SCAN single point with band energies, 3 runs (4 atoms, 243 k-points): from 9 s (bands at 42 k-points) to 16 s (bands at 153 k-points) on 4 vCPUs (AMD EPYC), summing to 35 s.", "r²SCAN+SOC single point with band energies (4 atoms, 196 k-points, with a search for the band edges over many further k-points): 9 s on 16 vCPUs (AMD EPYC).", "Together these used 12 vCPU-minutes.", "Of these, the runs added for a study of the band edges with spin–orbit coupling (methods run: r²SCAN, r²SCAN+SOC) used 5.8 vCPU-minutes.", "A calculation may also rest on runs that weren't added for it."]}}